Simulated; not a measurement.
{"formula": "HoIr2Si2", "space_group": "P4/nmm", "property": "electric field gradients and quadrupole couplings", "method": {"name": "r²SCAN", "program": "our DFT code", "known_error": "In our tests on 74 crystals, 83 quadrupole couplings of various elements lay typically 10% from the measured ones, and within 25% four times in five, though small ones can be far off."}, "notes": ["The gradients are for atoms at rest. Vzz is the tensor's principal value of largest size. A coupling is the size of eQVzz/h, for the isotope's tabulated quadrupole moment Q (Stone, IAEA, INDC(NDS)-0833, 2021). A site's number counts its element's sites in the structure's order. The gradients are calculated with harder PAW data than usual, which can change the gradients at elements other than Ir by about a tenth.", "Spin–orbit coupling is left out, which can move the gradients at and beside Ir. In our tests it moved some heavy elements' by next to nothing, and Bi's in Bi₂Se₃ by over half.", "In our tests on five metals of lanthanides with 4f in the core, each relaxed in both codes, our DFT code's and VASP's gradients at atoms other than the lanthanide and Pt differed by up to a quarter, and small ones and their asymmetries by more.", "Any hyperfine field from the 4f moments of Ho is left out.", "The remaining notes are on the crystal's structure and ground state.", "A real form can lie above another if it is made at high pressure or temperature. DFT can also misrank two forms, as r²SCAN puts rutile above anatase, and hcp Co above bcc.", "Ho is calculated as trivalent, with its 4f electrons held in the core, so their moment and levels are left out. Its PAW file is pslibrary's, regenerated with an added f projector that was set by agreement with VASP.", "The ground state's values with spin–orbit coupling are our DFT code's without it, plus the changes that VASP finds in r²SCAN, since our DFT code can't add it with our PAW files that hold 4f electrons in the core."], "caution": "Some of these results are doubtful; see the notes after them.", "values": {"sites": {"Ho": {"Vzz_1e21_V_per_m2": null}, "Si1": {"Vzz_1e21_V_per_m2": -1.46, "asymmetry": 0.0}, "Si2": {"Vzz_1e21_V_per_m2": -2.22, "asymmetry": 0.0}}}, "structure": {"origin_choice": 2, "cell": {"a": 4.093, "c": 9.807}, "sites": [["Ho", "2c", 0.25, 0.25, 0.2536], ["Ir", "2a", 0.75, 0.25, 0], ["Ir", "2c", 0.25, 0.25, 0.6296], ["Si", "2b", 0.75, 0.25, 0.5], ["Si", "2c", 0.25, 0.25, 0.8693]], "relaxed_in": "r²SCAN", "starting_structure": "a calculated one from the Materials Project"}, "ground_state": {"method": "r²SCAN", "program": "our DFT code", "energy_above_hull_meV_per_atom": 29, "magnetic_order_without_4f_moments": "none"}, "notes_on_the_results": {"notes": ["In 10²¹ V/m², Vzz comes out as +7.95 (asymmetry 0.00) at Ho. That isn't given as a value, since the 4f electrons are frozen as a round shell, which leaves out their own gradient.", "At Ir2, a coarser mesh of k-points changes the gradient by 20%.", "By Löwdin's projections, Ir1's d orbitals hold 8.10 electrons, and dxy + dx²−y² − (dxz + dyz)/2 − dz² is −0.19, with z along the axis of Vzz; Ir2's d orbitals hold 8.16 electrons, and dxy + dx²−y² − (dxz + dyz)/2 − dz² is −0.01, with z along the axis of Vzz. These counts move charge from anions to cations, so they compare only between sites with like neighbours, and to about 0.03 electron. A positive imbalance makes Vzz more positive, but uneven p orbitals, which aren't counted, often outweigh it.", "The gradient at Ir1 and Ir2 is less sure than the known error says. In our repeats of gradients over 0.3 × 10²¹ V/m² that passed our other checks, our DFT code's and VASP's sizes differed by over a quarter at 17 of 48 sites of Ni and 12 of 44 of Ir, against 4% of all others.", "At Si1 and Si2, a coarser mesh of k-points may change the gradient by up to a quarter, or by 0.04 × 10²¹ V/m² where it is small.", "The remaining notes are on the crystal's structure and ground state.", "The crystal lies 29 meV per atom above another structure of this formula, one from the Materials Project in space group I4/mmm."]}, "run_times": {"this_property": ["Our DFT code, r²SCAN single point with electric field gradients (10 atoms, 2,352 k-points, 800 eV cutoff): 40 s on 16 vCPUs (AMD EPYC).", "Our DFT code, r²SCAN single point with electric field gradients (10 atoms, 1,152 k-points, 800 eV cutoff): 78 s on 4 vCPUs (AMD EPYC).", "Our DFT code, r²SCAN single point (10 atoms, 576 k-points): 23 s on 4 vCPUs (AMD EPYC).", "Together these used 17 vCPU-minutes."]}}